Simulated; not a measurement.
{"material": "amorphous Hf₀.₈Sn₀.₂O₂ on 4H-SiC", "family": "amorphous insulators on GaN and silicon carbide", "design": {"channel": "4H-SiC", "host": "Hf", "guest": "Sn", "share": 0.2, "nitrogen": 0}, "what": "band alignment of amorphous Hf₀.₈Sn₀.₂O₂ on 4H-SiC(0001)", "method": "The line-up is the mean of 10 stacks in r²SCAN, and the insulator's edges are the median of 6 vibrating cells in dielectric-dependent PBE0. All were quenched with the learned potential PET-MAD. The channel's edges are HSE06's, with spin–orbit coupling. The code is our DFT code, but for the channel's lattice and spin–orbit shift and the permittivity, which are VASP's. The interfaces are abrupt, with no interlayer. A stack has a gap if r²SCAN gives it over 0.3 eV at its one k-point. The others are averaged in, and the barriers are unsound if they are the majority. The optical permittivity is from r²SCAN in VASP.", "check_against_measurements": {"summary": "Barriers for holes were compared with 18 photoemission values from three groups, mostly of simple oxides on GaN. A change of insulator within one group's values was 0.63 eV off, against 1.03 eV for predicting no change, but among the metal oxides alone it was hardly better than predicting no change. Barriers for electrons failed the same check (1.6 eV off, no better than no change), and oxynitrides, the interface's own dipole and the other properties are unchecked.", "properties": {"barrier for holes": {"bar": "missed, with an error in a change of 0.63 eV, where 0.5 was allowed and predicting no change gives 1.03", "least_change_taken_as_resolved": "0.65 eV"}}, "failed": {"barrier for electrons": "an error in a change of 1.63 eV, against a bar of 0.50 and 1.60 for predicting no change"}}, "known_limit": "Against 12 measured cases on GaN and SiC, ten of this method's conduction edges were within about 0.8 eV, as often high as low. MgO's was about 3 eV too low, and that of an oxide of Al and Ti 1.5 eV too high. So a change in the barrier for electrons between insulators was no better than predicting none.", "caveats": ["By our own rule, a cell is partly crystallised if its cations' strongest Bragg peak is over half a perfect crystal's. Glassy ones have 0.15 to 0.4 of it, and some lie between.", "The hybrid's gaps of these glasses can miss those of real films by about 2 eV either way. Silica's is 9.9 eV against a measured 8.9 (Afanas'ev and Stesmans, 2000), and MgO's barriers on GaN are 2.3 eV for holes and 0.1 for electrons, against a measured 1.2 and 2.8 (Supardan and colleagues, 2019)."], "against_photoemission": "This very pair wasn't compared. In the check's HfO₂ on 4H-SiC, the insulator's conduction edge over the channel's valence edge is 0.23 eV above one group's measured value, and the barrier for holes is 0.57 eV above one group's measured value. This design may miss by another amount.", "percent_of_stacks_with_a_gap": 40.0, "channel_gap_ev": 3.137, "values": {"electron_barrier_ev": null, "hole_barrier_ev": null, "insulator_gap_ev": 5.253, "density_g_cm3": 8.235, "optical_permittivity": 3.99}, "standard_errors_of_sampling": {"electron_barrier_ev": 0.195, "hole_barrier_ev": 0.146, "insulator_gap_ev": 0.174, "density_g_cm3": 0.044, "optical_permittivity": 0.047}, "partly_crystallised_but_counted_with_the_rest": {"stacks": "0 of 10", "cells_of_the_glass": "0 of 6"}, "definitions": "The barrier for holes is the channel's valence edge less the insulator's, and that for electrons is the insulator's conduction edge less the channel's. By our own rule, the glass's valence edge passes over one filled level for every 20 anions, which in oxides usually puts it 0.2 to 0.7 eV under the highest, and with nitrogen can put it further. Its conduction edge passes over up to as many empty levels that are spread over fewer than ten atoms.", "notes_on_the_results": {"why_null": "Most of this design's stacks have no gap, so charge can cross their interfaces and pin the line-up. The mean barriers are left null, as are those of each stack with no gap."}, "run_times": ["r²SCAN and HSE06 on the channel's crystal in our DFT code (8 atoms): 8 s on 16 vCPUs (Intel Xeon).", "melt, quench and vibrations of the glass with PET-MAD, 6 runs (105 atoms): 1,996 to 2,386 s each on 4 vCPUs (AMD EPYC).", "r²SCAN relaxation of the glass in our DFT code, 6 runs (105 atoms): 234 to 1,373 s each on 16 vCPUs (Intel Xeon).", "levels of the glass in our DFT code, once with HSE06 and twice with dielectric-dependent PBE0, 6 runs (105 atoms): 673 to 1,485 s each on 16 vCPUs (Intel Xeon).", "melt and quench of the insulator on the channel with PET-MAD, 10 runs (270 atoms): 1,132 to 1,553 s each on 16 vCPUs (AMD EPYC, Intel Xeon).", "r²SCAN relaxation of the stack in our DFT code, 10 runs (366 atoms): 255 to 755 s each on 16 vCPUs (Intel Xeon)."]}